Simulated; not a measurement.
{"formula": "SrCaZnSbAs", "space_group": "Cmc2_1", "property": "effective masses", "method": {"name": "r²SCAN+rVV10 without spin–orbit coupling or phonons, as the bare bands' conductivity masses, averaged over each edge's carriers at 300 K", "program": "The DFT code and BoltzTraP2 26.3.1", "known_error": "In our tests against HSE06 with spin–orbit coupling, r²SCAN's mean masses were 8% off for the electrons of 12 semiconductors and 13% off for the holes of nine, which were mostly too light."}, "notes": ["A carrier's mass is the harmonic mean over directions.", "The distance to the next band is the least at one k-point, among the states within 0.1 eV of the edge.", "Spin–orbit coupling on its heavy atoms can change the masses markedly.", "Coordinates of k are in the reciprocal axes of the conventional cell."], "caution": "The crystal's structure or ground state is in some doubt; see the notes after the results.", "values": {"electron_mass_mₑ": 0.62, "electron_masses_by_direction_mₑ": {"along c": 0.44, "along a": 0.5, "along b": 1.8}, "electron_density_of_states_mass_mₑ": 1.0, "effective_density_of_conduction_states_at_300_K_per_cm3": 2.6e+19, "conduction_bottom_at": "near k = (0.46, 0.03, 0)", "distance_to_the_next_conduction_band_eV": 0.73, "hole_mass_mₑ": 0.24, "hole_masses_by_direction_mₑ": {"along a": 0.11, "along c": 0.58, "along b": 0.59}, "hole_density_of_states_mass_mₑ": 0.31, "effective_density_of_valence_states_at_300_K_per_cm3": 4.4e+18, "valence_top_at": "Γ", "distance_to_the_next_valence_band_eV": 0.36}, "structure": {"cell": {"a": 4.333, "b": 17.938, "c": 7.208}, "sites": [["Sr", "4a", 0, 0.01, 0], ["Ca", "4a", 0, 0.1939, 0.2448], ["Zn", "4a", 0, 0.3647, 0.0733], ["Sb", "4a", 0, 0.1705, 0.7556], ["As", "4a", 0, 0.4222, 0.7699]], "relaxed_in": "r²SCAN+rVV10", "starting_structure": "a calculated one from the Open Quantum Materials Database"}, "ground_state": {"method": "r²SCAN+rVV10", "program": "dft", "energy_above_hull_meV_per_atom": 55, "magnetic_order": "none"}, "notes_on_the_results": {"notes": ["The remaining notes are on the crystal's structure and ground state.", "The crystal's relaxation moved far from the starting structure.", "In r²SCAN+rVV10, a gap as narrow as this crystal's is often half the real one, or less."]}, "run_times": {"this_property": ["r²SCAN+rVV10 single point with band energies, 6 runs (10 atoms, 120 k-points): from 10 s (bands at 42 k-points) to 36 s (bands at 191 k-points) on 16 vCPUs, summing to 2.9 min.", "r²SCAN+rVV10 single point with band energies (10 atoms, 120 k-points, bands at 1 k-point): 38 s on 4 vCPUs (Intel Xeon).", "BoltzTraP2, band interpolation and Boltzmann transport (10 atoms, 3 bands, 581 irreducible k-points): 15 s on 4 vCPUs (AMD EPYC).", "Together these used 50 vCPU-minutes."]}}